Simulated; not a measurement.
{"formula": "GdBi3O4Br4", "space_group": "P4mm", "property": "magnetic ground state among collinear orders", "method": {"name": "r²SCAN+rVV10", "program": "dft", "known_error": "On compounds whose moments are Gd's in our tests, it told rightly whether a magnet has a net moment or is an antiferromagnet in 74 of 88, and gave a net moment to 14 of the 68 antiferromagnets. Its competing phases and elements may have used any of our builds. Put on one zero, their energies agreed within 0.13 meV per atom in nine of ten, but about one magnetic run in fifty ended in another state."}, "notes": ["The moments are spins alone, and a site's is that within a sphere whose radius is about 0.4 of its atom's shortest bond.", "The values with spin–orbit coupling rest on a further run, with no atom moved and the spins started along c. All the others leave it out.", "Without spin–orbit coupling, a wide gap in r²SCAN+rVV10 of an oxide of Bi is typically within about 10% of the measured edge of absorption.", "With spin–orbit coupling a gap in r²SCAN+rVV10 is usually too narrow, so it needn't be nearer the real one than the gap without."], "caution": "Some of these results are doubtful; see the notes after them.", "structure": {"cell": {"a": 3.912, "c": 16.231}, "sites": [["Gd", "1a", 0, 0, 0], ["Bi", "1a", 0, 0, 0.4982], ["Bi", "1b", 0.5, 0.5, 0.1478], ["Bi", "1b", 0.5, 0.5, 0.6519], ["O", "2c", 0.5, 0, 0.0719], ["O", "2c", 0.5, 0, 0.5759], ["Br", "1a", 0, 0, 0.2463], ["Br", "1a", 0, 0, 0.7494], ["Br", "1b", 0.5, 0.5, 0.4044], ["Br", "1b", 0.5, 0.5, 0.9053]], "relaxed_in": "r²SCAN+rVV10", "starting_structure": "a calculated one, made by putting other elements into a structure from the Materials Project or the Crystallography Open Database and relaxing it with the learned potential PET-OMat"}, "values": {"magnetic_order": "antiferromagnetic", "kind_of_order_is_decided_in_this_method": true, "net_moment_μB_per_formula_unit": 0.0, "site_moments_μB": {"Gd": [6.86, -6.86]}, "with_spin_orbit": {"sizes_of_spin_moments_μB": {"Gd": 6.83}}, "without_it_on_the_same_k_points": {"sizes_of_spin_moments_μB": {"Gd": 6.86}}, "list_of_orders": [{"order": "spins opposed in all of the Gd–Gd pairs at 3.91 Å and none at 16.23 Å", "energy_meV_per_magnetic_atom": -1.3}, {"order": "the ground state's order (spins opposed in all of the Gd–Gd pairs at 3.91 Å and all at 16.23 Å)", "energy_meV_per_magnetic_atom": -1.3}, {"order": "spins opposed in half of the Gd–Gd pairs at 3.91 Å and all at 16.23 Å", "energy_meV_per_magnetic_atom": -0.8}, {"order": "spins opposed in half of the Gd–Gd pairs at 3.91 Å and none at 16.23 Å", "energy_meV_per_magnetic_atom": -0.8}, {"order": "parallel spins", "energy_meV_per_magnetic_atom": 0}]}, "ground_state": {"method": "r²SCAN+rVV10", "program": "dft", "energy_above_hull_meV_per_atom": 3}, "notes_on_the_results": {"notes": ["By their coarse meshes of k-points, the list's energies can be several meV off.", "The crystal's relaxation moved far from the starting structure.", "Spins are opposed in all of the Gd–Gd pairs at 3.91 Å and in none at 5.53 Å. The spins form alternating (111) layers, 2.7 Å apart.", "This is the lowest state found from ten collinear starts. The list's distances and energies, per Gd, are from rougher runs with fewer k-points, on the structure relaxed from parallel spins. With the full k-points, and relaxed only where that promised a gain, this state lies 1.3 meV per Gd below parallel spins. Relaxing this order promised next to no gain, so its structure is the one to which the parallel start relaxed. The list leaves out further states, from 0.0 up."]}}